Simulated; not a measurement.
{"formula": "C6H4BO2Cl", "space_group": "C2/c", "property": "band gap under pressure", "method": {"name": "r²SCAN+rVV10, from cells of slightly less and more volume with the shape and atoms relaxed, at 0 K", "program": "dft", "known_error": "In our tests of r²SCAN on nine mostly stiff crystals without moments, the gap's dE/d ln V was on average 1.0 eV from the measured one and its dE/dP 7 meV per GPa, though a soft crystal's error per GPa can be many times that."}, "notes": ["Its molecules, chains or layers are only weakly bound to one another, so the modulus, and any slope per GPa, is rough.", "The remaining notes are on the crystal's structure and ground state.", "In a crystal of molecules, the gap in r²SCAN+rVV10 was typically 35 to 45% narrower than by G₀W₀ in our tests."], "values": {"gap_slope_with_pressure_meV_per_GPa": -262, "gap_slope_with_log_volume_eV": 2.88, "least_direct_gap_slope_with_log_volume_eV": 3.17, "hydrostatic_bulk_modulus_GPa": 11.0}, "structure": {"cell": {"a": 10.422, "b": 9.688, "c": 6.993, "beta": 119.85}, "sites": [["C", "8f", 0.0714, 0.0145, 0.2661], ["C", "8f", 0.0712, 0.2287, 0.7645], ["C", "8f", 0.1462, 0.1057, 0.7811], ["H", "8f", 0.1267, 0.3253, 0.7758], ["H", "8f", 0.2568, 0.105, 0.804], ["B", "4e", 0, 0.2273, 0.25], ["O", "8f", 0.1185, 0.149, 0.2778], ["Cl", "4e", 0, 0.407, 0.25]], "relaxed_in": "r²SCAN+rVV10", "starting_structure": "a measured one from the Crystallography Open Database"}, "ground_state": {"method": "r²SCAN+rVV10", "program": "dft", "energy_above_hull_meV_per_atom": 235, "band_gap_eV": 3.76, "magnetic_order": "none"}, "notes_on_the_results": {"notes": ["With 2% less and more volume (steps of 0.02 in ln V), and the shape and atoms relaxed, the pressure changes by +0.24 and −0.20 GPa, which is a bulk modulus of 11.0 GPa. Each 1% of volume changes a by 0.34%, b by 0.18% and c by 0.33%, and the angles too.", "The r²SCAN+rVV10 gap changes by −59 meV when squeezed and by +57 meV when stretched, so dE/d ln V is 2.88 eV and dE/dP is −262.0 meV per GPa.", "The least direct gap changes by −64 meV when squeezed and by +62 meV when stretched, so its dE/d ln V is 3.17 eV and its dE/dP is −287.9 meV per GPa.", "The remaining notes are on the crystal's structure and ground state.", "Its volume ends 6% smaller than in the measured structure from which it began. The calculation leaves out thermal and zero-point expansion."]}, "run_times": {"this_property": ["r²SCAN+rVV10 relaxation in a fixed cell, 9 runs (28 atoms, 120 k-points): from 14 s (2 steps) to 38 s (6 steps) on 16 vCPUs (Intel Xeon), summing to 3.5 min.", "r²SCAN+rVV10 single point with band energies, 3 runs (28 atoms, 36 k-points): from 14 s (bands at 48 k-points) to 19 s (bands at 50 k-points) on 16 vCPUs (Intel Xeon), summing to 50 s.", "Together these used 69 vCPU-minutes."]}}